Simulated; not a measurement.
{"formula": "HfZr5N3", "space_group": "Cmmm", "property": "surface energy and work function", "of": {"face": "(1 1 0)", "termination": "half a plane of N, with Hf at 0.71 Å beneath it as cut"}, "method": {"name": "r²SCAN on a slab", "program": "dft", "known_error": "In our r²SCAN tests, work functions were 0.2 eV too low on average and up to 0.7 (37 faces of 16 crystals), and five elements' mean surface energies within 21% of measurement; compounds' are untested."}, "notes": ["The surface stress is rough: in our test on one face of a metal, it went from 0.8 to 1.9 N/m with the mesh and the thickness.", "The cut leaves half of one plane on each side, and a face that ends in a whole plane can have very different values.", "The cut breaks 20.2 Hf–Zr (3.19 to 3.21 Å), 12.6 Zr–Zr (3.12 to 3.20 Å), 10.1 Zr–N (2.27 Å) and 2.5 Hf–N (2.25 Å) bonds per nm², for the two new faces together.", "The slab is bare and stoichiometric. A learned potential (PET-OMat) chose its cut and starting positions, from which r²SCAN relaxed it, with its middle held. A reconstruction may have been missed, and no other thickness was tried.", "The values leave out spin–orbit coupling."], "values": {"surface_energy_J_per_m2": 2.02, "work_function_eV": 3.66, "tensile_surface_stress_averaged_over_directions_N_per_m": 2.4, "outer_atoms_move_out_from_slab_middle_A": {"N": -0.58}}, "structure": {"cell": {"a": 7.662, "b": 22.836, "c": 3.294}, "sites": [["Hf", "4i", 0, 0.0984, 0], ["Zr", "4h", 0.2039, 0, 0.5], ["Zr", "4i", 0, 0.2341, 0], ["Zr", "4i", 0, 0.4321, 0], ["Zr", "8q", 0.2038, 0.3336, 0.5], ["N", "2a", 0, 0, 0], ["N", "2c", 0.5, 0, 0.5], ["N", "4i", 0, 0.333, 0], ["N", "4j", 0, 0.1646, 0.5]], "relaxed_in": "r²SCAN", "starting_structure": "a calculated one from the Alexandria database", "slab": {"atoms": 72, "thickness_A": 14.5, "surface_cell": {"a": 3.29, "b": 24.09, "gamma": 90.0}}}, "ground_state": {"method": "r²SCAN", "program": "dft", "energy_above_hull_meV_per_atom": 2, "magnetic_order": "none"}, "notes_on_the_results": {"notes": ["Another cut of this face gives 2.03 J/m², as the mean of its two sides."]}, "run_times": {"this_property": ["The learned potential PET-OMat, first guess at the structure, which DFT may not use (18 atoms): 13 s on 4 vCPUs (AMD EPYC).", "The learned potential PET-OMat, screening and relaxations of candidate slabs, 4 runs: from 25 s (at most 112 atoms, 1 face) to 5.3 min (at most 112 atoms, 14 faces) on 16 vCPUs, summing to 9.2 min.", "r²SCAN relaxation in a fixed cell, 4 runs (cell with vacuum): from 16 s (18 atoms, 55 k-points, 6 steps) to 2.6 min (72 atoms, 18 k-points, 8 steps) on 16 vCPUs (AMD EPYC), summing to 6.7 min.", "r²SCAN relaxation in a fixed cell (36 atoms, 33 k-points, cell with vacuum, 8 steps): 6 s on one H100 GPU.", "r²SCAN single point, 6 runs: from 24 s (18 atoms, 136 k-points, cell with vacuum) to 2.3 min (72 atoms, 36 k-points, cell with vacuum) on 16 vCPUs (AMD EPYC), summing to 7.5 min.", "r²SCAN single point, 4 runs: from 2.7 min (18 atoms, 765 k-points) to 7.2 min (36 atoms, 459 k-points) on 4 vCPUs (Intel Xeon), summing to 16 min.", "Together these used 7.3 vCPU-hours and 6 s of an H100.", "These runs were for 5 cuts of its faces together."]}}